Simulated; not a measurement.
{"formula": "Li3SrVN3", "space_group": "R-3", "property": "electric field gradients and quadrupole couplings", "method": {"name": "r²SCAN", "program": "dft", "known_error": "In our tests on 74 crystals, 83 quadrupole couplings of various elements lay typically 10% from the measured ones, and within 25% four times in five, though small ones can be far off."}, "notes": ["The gradients are for atoms at rest. Vzz is the tensor's principal value of largest size. A coupling is the size of eQVzz/h, for the isotope's tabulated quadrupole moment Q (Stone, IAEA, INDC(NDS)-0833, 2021).", "The remaining notes are on the crystal's structure and ground state.", "The gap in r²SCAN is typically 20 to 30% too narrow, by our tests."], "structure": {"cell": {"a": 5.889, "c": 19.245}, "sites": [["Li", "18f", 0.0288, 0.3997, 0.3683], ["Sr", "6c", 0, 0, 0.1606], ["V", "6c", 0, 0, 0.4306], ["N", "18f", 0.0041, 0.2952, 0.5916]], "relaxed_in": "r²SCAN", "starting_structure": "a calculated one from the Open Quantum Materials Database"}, "values": {"sites": {"Li": {"Vzz_1e21_V_per_m2": -0.147, "asymmetry": 0.64, "isotope": "7Li", "quadrupole_coupling_size_MHz": 0.142, "highest_NQR_line_MHz": 0.076}, "Sr": {"Vzz_1e21_V_per_m2": -5.38, "asymmetry": 0.0, "isotope": "87Sr", "quadrupole_coupling_size_MHz": 39.7, "highest_NQR_line_MHz": 6.61}, "V": {"Vzz_1e21_V_per_m2": 9.13, "asymmetry": 0.0, "Vzz_axis": "along c", "isotope": "51V", "quadrupole_coupling_size_MHz": 11.5, "highest_NQR_line_MHz": 2.46}, "N": {"Vzz_1e21_V_per_m2": 3.22, "asymmetry": 0.72, "isotope": "14N", "quadrupole_coupling_size_MHz": 1.59, "highest_NQR_line_MHz": 1.48}}}, "ground_state": {"method": "r²SCAN", "program": "dft", "energy_above_hull_meV_per_atom": 16, "magnetic_order": "none"}, "notes_on_the_results": {"notes": ["By Löwdin's projections, V's d orbitals hold 3.64 electrons, and dxy + dx²−y² − (dxz + dyz)/2 − dz² is −0.08, with z along the axis of Vzz. These counts move charge from anions to cations, so they compare only between sites with like neighbours, and to about 0.03 electron. A positive imbalance makes Vzz more positive, but uneven p orbitals, which aren't counted, often outweigh it."]}, "run_times": {"this_property": ["r²SCAN single point with electric field gradients (16 atoms, 200 k-points): 11 s on 4 vCPUs (Intel Xeon).", "r²SCAN single point (16 atoms, 200 k-points): 26 s on 4 vCPUs (Intel Xeon).", "Together these used 2.5 vCPU-minutes."]}}